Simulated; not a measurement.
{"formula": "Ru2MnSn", "space_group": "Fm-3m", "property": "orbital make-up of the electronic states", "method": {"name": "r²SCAN, with Löwdin's projections of the states", "program": "our DFT code", "known_error": "In our tests on 61 crystals, our DFT code and VASP agreed within 0.05 eV on a centre and 1 point on a share nine times in ten, but another choice of orbitals often changes a share by 10 to 60% of itself, and typically moves a centre by 0.1 eV, or by 0.3 for an early metal's d and 0.7 for a metal's p."}, "notes": ["Our DFT code projects the states on free atoms' orbitals, made orthogonal by Löwdin's method, and our own script averages over energy, so counts and shares are approximate.", "A shell's centre is the mean energy of the middle 80% of its filled states, over all its element's atoms, and its marks are the means around their 10% and 90% points. Its count includes its share of the bonds, so a formally empty shell has one too.", "Energies are from the Fermi level, and states are counted down to −12 eV, or −17 for Sn 5s and Sn 5p. A shell may have gaps between its marks, so its centre is a mean and needn't be a level. Weight in a distant band can pull a mark far out, and the centre too.", "Densities of states are of both spins, and are converged to about 5%, except beside narrow peaks and in dips. Those at the Fermi level are averaged over about 0.1 eV, so beside a steep edge they take in its tail.", "The rest of the states lies in shells that aren't named, such as most elements' outer s, or in no orbital, as between the atoms. Most metals' empty p shells aren't projected on, so their neighbours' counts and shares take in part of that weight.", "These states are calculated without spin–orbit coupling, which would split Sn 5p.", "The remaining notes are on the crystal's structure and ground state.", "r²SCAN can give a metal moments that are too large, or that the real one lacks, and can choose the wrong order."], "values": {"filled_shells": {"Ru 4d": {"electrons_per_atom": 7.6, "centre_eV": -2.31, "lower_mark_eV": -4.7, "upper_mark_eV": -0.6}, "Mn 3d": {"electrons_per_atom": 5.5, "centre_eV": -2.81, "lower_mark_eV": -4.5, "upper_mark_eV": -1.2}, "Sn 5s": {"electrons_per_atom": 1.3, "centre_eV": -8.58, "lower_mark_eV": -9.7, "upper_mark_eV": -3.8}, "Sn 5p": {"electrons_per_atom": 2.7, "centre_eV": -4.09, "lower_mark_eV": -5.9, "upper_mark_eV": -1.5}}, "states_at_the_fermi_level_per_eV_per_atom": 0.61, "mean_states_per_eV_per_atom_in_ranges_from_the_fermi_level": {"−1.5 to 0 eV": 1.02, "−0.3 to 0 eV": 0.67, "0 to 0.3 eV": 0.49, "0 to 1.5 eV": 0.44}, "shares_at_the_fermi_level_percent": {"Ru 4d": 72, "Mn 3d": 20, "Sn 5p": 4, "Sn 5s": 1, "the rest": 4}, "states_at_the_fermi_level_per_eV_per_atom_of_its_element": {"Ru 4d": 0.88, "Mn 3d": 0.48, "Sn 5s": 0.018, "Sn 5p": 0.088}}, "structure": {"cell": {"a": 6.206}, "sites": [["Ru", "8c", 0.25, 0.25, 0.25], ["Mn", "4a", 0, 0, 0], ["Sn", "4b", 0.5, 0.5, 0.5]], "relaxed_in": "r²SCAN", "starting_structure": "a calculated one from the Materials Cloud three-dimensional crystals database, as copied in the data set Massive Atomic Diversity"}, "ground_state": {"method": "r²SCAN", "program": "our DFT code", "energy_above_hull_meV_per_atom": 0, "magnetic_order": "antiferromagnetic"}, "notes_on_the_results": {"notes": ["Within 1.5 eV of the Fermi level the density of states, per eV and atom and averaged over about 0.1 eV, is highest (2.26) at the lower end of that range. Within 1.5 eV of the Fermi level it is lowest (0.30) at +0.95 eV."]}, "run_times": {"this_property": ["Our DFT code, r²SCAN single point with density of states (8 atoms, 10×10×10 k-mesh, 18×18×18 k-mesh for the density of states, spin-polarised): 21 s on 16 vCPUs (AMD EPYC)."]}}